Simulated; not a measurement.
{"formula": "Ge2Se3S", "space_group": "Cm", "property": "piezoelectric response", "method": {"name": "r²SCAN+rVV10, from the Berry phases and stresses of strained cells, the Born charges and the vibrations at Γ, at 0 K, with the response to a field in r²SCAN", "program": "dft", "known_error": "In our tests of r²SCAN on three crystals like wurtzite, d₃₃ was 2 to 20% from the measured one, and a soft crystal's coefficients, or those whose electrons' and atoms' parts largely cancel, can be much further off."}, "notes": ["The coefficients are the independent ones of one domain, in Voigt's notation, with x along a and y in the plane of a and b. e is for a held strain, and d for a free crystal.", "The remaining notes are on the crystal's structure and ground state.", "The gap in r²SCAN+rVV10 is typically 20 to 30% too narrow, by our tests."], "structure": {"cell": {"a": 10.997, "b": 6.062, "c": 6.196, "beta": 124.58}, "sites": [["Ge", "4b", 0, 0.2476, 0], ["Se", "2a", 0.1346, 0, 0.355], ["Se", "2a", 0.3659, 0, 0.081], ["Se", "2a", 0.6286, 0, 0.9065], ["S", "2a", 0.8751, 0, 0.6771]], "relaxed_in": "r²SCAN+rVV10", "starting_structure": "a calculated one from the Open Quantum Materials Database"}, "values": {"largest_longitudinal_e_C_per_m2": null, "largest_longitudinal_d_pC_per_N": null, "largest_shear_d_pC_per_N": null, "size_of_hydrostatic_d_pC_per_N": null, "largest_longitudinal_g_mV_m_per_N": null, "largest_thickness_coupling_k2_percent": null, "largest_shear_thickness_coupling_k2_percent": null, "largest_clamped_film_e31f_C_per_m2": null, "largest_harvesting_figure_GPa": null, "e_C_per_m2": null, "d_pC_per_N": null}, "ground_state": {"method": "r²SCAN+rVV10", "program": "dft", "energy_above_hull_meV_per_atom": 43, "magnetic_order": "none"}, "notes_on_the_results": {"notes": ["No reliable coefficients were found. With the atoms free, the lowest eigenvalue of the elastic constants, which counts a shear's constant twice, is −1.8 GPa, so in this method the structure is mechanically unstable. The lowest eigenvalue belongs to a strain in the proportions ε₄ = 1, ε₆ = −0.5, with x along a and y in the plane of a and b. What the strained cells gave in r²SCAN+rVV10 follows. Those numbers are for a cell that is held in this shape, and don't count as results. Elastic constants, with the atoms free and no field: C₁₁ = 23.9, C₁₂ = 4.1, C₁₃ = 1.5, C₂₂ = 110, C₂₃ = 0.2, C₃₃ = 23.3, C₄₄ = −0.2, C₅₅ = 2.6, C₆₆ = 2.6, C₁₅ = −2.3, C₂₅ = 2.4, C₃₅ = 2.3 and C₄₆ = 1.6 GPa. Piezoelectric stress coefficients, with x along a and y in the plane of a and b: e₁₁ = 0.01, e₁₂ = 0.00, e₁₃ = −0.02, e₁₅ = −0.02, e₂₄ = −0.01, e₂₆ = 0.00, e₃₁ = −0.01, e₃₂ = 0.00, e₃₃ = −0.02 and e₃₅ = 0.00 C/m²."]}, "run_times": {"this_property": ["r²SCAN+rVV10 finite-difference Γ-point phonons with their ground state (6 atoms, 5×5×5 k-mesh): 69 s on 16 vCPUs (AMD EPYC).", "r²SCAN DFPT permittivity and Born charges with their ground state (6 atoms, 5×5×5 k-mesh, 5×5×5 k-mesh for the density and further k-points of its own for the field's response): 20 s on 16 vCPUs (AMD EPYC).", "r²SCAN+rVV10 single point with Berry-phase polarisation, 5 runs (6 atoms, 6×6×6 k-mesh): 65 to 74 s each on 4 vCPUs (AMD EPYC), summing to 5.8 min.", "r²SCAN+rVV10 single point with Berry-phase polarisation, 4 runs (6 atoms, 6×6×6 k-mesh): 27 to 30 s each on 16 vCPUs (AMD EPYC), summing to 1.9 min.", "Together these used 77 vCPU-minutes."]}}